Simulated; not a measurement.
{"formula": "Ag2GeTe2Se", "space_group": "Cmc2_1", "property": "Seebeck coefficient against doping and temperature", "of": {"carriers": "holes"}, "method": {"name": "Boltzmann equation at a constant relaxation time, on HSE06's bands with spin–orbit coupling, as our own script fitted them to its levels and r²SCAN's", "program": "The DFT code and BoltzTraP2 26.3.1", "known_error": "In our tests on 16 doped crystals with gaps under 1 eV in r²SCAN, it missed 66 measured coefficients by 20 μV/K in the median, and nine in ten by under 70."}, "notes": ["BoltzTraP2 interpolated the bands from 233 k-points that symmetry leaves distinct, and misses further points near the edges by about 2 meV.", "The undoped values hang on the gap, and the coefficient above all on the assumption that electrons and holes have the same relaxation time. At 300 K they hold only for a perfect crystal, since a real one's defects can outnumber so few carriers. At 300 K the coefficient can be tens of μV/K off, since the sums count no state over 18 kT from the Fermi level.", "Each mass is that of one parabolic band with as many holes and the same conductivity or Seebeck coefficient. Those are of the holes alone, and count the undoped crystal's own among them.", "The values without an axis are for grains of all orientations side by side.", "While one sign of carrier conducts, the coefficient depends on how the relaxation time changes with energy, and not on its length. The second set of values has scattering in proportion to the density of states, which in doped crystals missed measurements by more, nearly always falling short, and sometimes had the wrong sign.", "The highest power factor is sought among the dopings of 10¹⁷ to 10²¹ per cm³ that give the coefficient the carriers' own sign, and leave the Fermi level within 0.5 eV of the gap.", "Doping only moves the Fermi level in the static crystal's bands, which is crude at 10²¹ per cm³. Phonon drag and polarons are left out, and whether the crystal can be so doped or so heated isn't calculated.", "The remaining notes are on the crystal's structure and ground state.", "r²SCAN+rVV10 puts Cu's and Ag's filled d levels too high, so such a compound's gap is typically 0.6 to 1.1 eV too narrow, and can close."], "caution": "Some of these results are doubtful; see the notes after them.", "values": {"net_doping_per_cm3": [1e+18, 1e+19, 1e+20, 1e+21], "seebeck_coefficient_microvolt_per_K": {"300 K": [579, 382, 194, 43], "600 K": [464, 456, 262, 81], "900 K": [-141, 337, 298, 111]}, "seebeck_coefficient_with_scattering_by_density_of_states_microvolt_per_K": {"300 K": [518, 324, 160, 31], "600 K": [-471, 295, 233, 57], "900 K": [-284, -326, 189, 78]}, "seebeck_coefficient_by_axis_microvolt_per_K": {"a": {"300 K": [574, 376, 184, 36], "600 K": [445, 444, 250, 71], "900 K": [-166, 312, 288, 106]}, "b": {"300 K": [585, 388, 204, 47], "600 K": [512, 466, 272, 82], "900 K": [-89, 373, 302, 104]}, "c": {"300 K": [579, 382, 193, 43], "600 K": [442, 455, 261, 85], "900 K": [-157, 324, 301, 118]}}, "conductivity_over_relaxation_time_1e18_per_ohm_m_s": {"300 K": [0.028, 0.27, 2.6, 22], "600 K": [0.029, 0.24, 2.4, 21], "900 K": [0.23, 0.27, 2.2, 19]}, "conductivity_over_relaxation_time_by_axis_1e18_per_ohm_m_s": {"a": {"300 K": [0.019, 0.19, 1.7, 13], "600 K": [0.019, 0.15, 1.5, 12], "900 K": [0.15, 0.17, 1.3, 11]}, "b": {"300 K": [0.025, 0.24, 2.3, 24], "600 K": [0.027, 0.24, 2.3, 22], "900 K": [0.18, 0.26, 2.2, 20]}, "c": {"300 K": [0.039, 0.39, 3.7, 30], "600 K": [0.042, 0.34, 3.4, 29], "900 K": [0.35, 0.39, 3.1, 27]}}, "undoped_seebeck_coefficient_microvolt_per_K": {"300 K": -690, "600 K": -330, "900 K": -202}, "undoped_seebeck_coefficient_with_scattering_by_density_of_states_microvolt_per_K": {"300 K": -843, "600 K": -398, "900 K": -266}, "undoped_seebeck_coefficient_by_axis_microvolt_per_K": {"a": {"300 K": -681, "600 K": -341, "900 K": -221}, "b": {"300 K": -648, "600 K": -294, "900 K": -165}, "c": {"300 K": -712, "600 K": -343, "900 K": -214}}, "undoped_conductivity_over_relaxation_time_1e18_per_ohm_m_s": {"300 K": 7.7e-05, "600 K": 0.033, "900 K": 0.26}, "undoped_conductivity_over_relaxation_time_by_axis_1e18_per_ohm_m_s": {"a": {"300 K": 5e-05, "600 K": 0.022, "900 K": 0.17}, "b": {"300 K": 5.7e-05, "600 K": 0.025, "900 K": 0.21}, "c": {"300 K": 0.00013, "600 K": 0.052, "900 K": 0.4}}, "undoped_carriers_of_each_sign_per_cm3": {"300 K": 280000000000000.0, "600 K": 1.5e+17, "900 K": 2e+18}, "fermi_level_below_the_valence_band_top_eV": {"300 K": [-0.11, -0.05, 0.02, 0.18], "600 K": [-0.27, -0.15, -0.03, 0.17], "900 K": [-0.39, -0.28, -0.09, 0.15]}, "conductivity_mass_in_electron_masses": {"300 K": [1.0, 1.0, 1.1, 1.3], "600 K": [1.2, 1.2, 1.2, 1.3], "900 K": [1.3, 1.3, 1.3, 1.5]}, "seebeck_mass_in_electron_masses": {"300 K": [1.9, 2.0, 2.0, 1.4], "600 K": [1.8, 1.8, 1.7, 1.4], "900 K": [1.6, 1.6, 1.6, 1.4]}, "highest_power_factor_over_relaxation_time_1e10_W_per_m_K2_s": {"300 K": 10, "600 K": 21, "900 K": 29}, "doping_at_that_power_factor_per_cm3": {"300 K": 2e+20, "600 K": 3e+20, "900 K": 4e+20}, "seebeck_coefficient_at_that_power_factor_microvolt_per_K": {"300 K": 154, "600 K": 167, "900 K": 175}, "gap_of_these_bands_eV": 0.53}, "structure": {"cell": {"a": 13.163, "b": 7.478, "c": 7.023}, "sites": [["Ag", "8b", 0.1513, 0.165, 0], ["Ge", "4a", 0, 0.3503, 0.4902], ["Te", "8b", 0.1616, 0.1884, 0.3897], ["Se", "4a", 0, 0.3504, 0.851]], "relaxed_in": "r²SCAN+rVV10", "starting_structure": "a calculated one from the Alexandria database"}, "ground_state": {"method": "r²SCAN+rVV10", "program": "dft", "energy_above_hull_meV_per_atom": 44, "magnetic_order": "none"}, "notes_on_the_results": {"notes": ["The bands are r²SCAN's, corrected by a fit to HSE06's own levels at 38 k-points. Near the edges the fit misses a point that is left out of it by about 5 meV, on average.", "The bands have a gap of 0.53 eV, against a gap of 0.18 eV in r²SCAN with spin–orbit coupling.", "Within 0.3 eV of their top, the valence bands have maxima at a point near k = (0.02, 0.05, 0) (2 valleys, in one spin–orbit branch), at a point near k = (1, 0.17, 0) (2 valleys, in one spin–orbit branch) and at the zone-boundary point k = (1, 0, 0) (one valley, in one spin–orbit branch, 0.01 eV lower). Here k is in the reciprocal axes of the conventional cell. Valleys with a barrier of under 15 meV between them count as one. Where the coupling parts the spins, a valley that is named for a point may lie beside it.", "The undoped crystal's own electrons and holes change the coefficient by 10 μV/K or more up to 10¹⁸ per cm³ at 600 K and up to 10¹⁹ at 900 K, and the second set's often at heavier doping and lower temperature too. Those values, of which some even have their sign reversed, hang on the gap, and on giving electrons and holes the same relaxation time."]}, "run_times": {"this_property": ["r²SCAN single point, 2 runs (12 atoms): 14 s (36 k-points) and 27 s (120 k-points) on 4 vCPUs (AMD EPYC).", "r²SCAN single point with band energies (12 atoms, 72 k-points, bands at 85 k-points): 16 s on 16 vCPUs (AMD EPYC).", "r²SCAN single point with band energies (12 atoms, 72 k-points, bands at 12 k-points): 22 s on 4 vCPUs (AMD EPYC).", "r²SCAN+SOC single point with band energies, 7 runs (12 atoms, 72 k-points): from 21 s (bands at 8 k-points) to 79 s (bands at 55 k-points) on 16 vCPUs (AMD EPYC), summing to 5.8 min.", "Gaussian-process model of a hybrid's correction to the bands, 3 runs: 1 to 2 s each on 4 vCPUs (AMD EPYC), summing to 5 s.", "HSE06+SOC single point with band energies, 5 runs (12 atoms, 3×3×3 k-mesh, bands at 6 k-points, light settings): 1.7 to 3.8 min each on 32 vCPUs, summing to 12 min.", "BoltzTraP2, band interpolation and Boltzmann transport (12 atoms, 14 bands, 233 irreducible k-points): 9 s on 4 vCPUs (AMD EPYC).", "BoltzTraP2, band interpolation and search for valleys (12 atoms, 14 bands, 233 irreducible k-points): 5 s on 4 vCPUs (AMD EPYC).", "Together these used 8.3 vCPU-hours."]}}